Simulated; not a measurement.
{"formula": "Ba4TiSb4", "space_group": "P4_2/nmc", "property": "point defect", "of": {"defect": "Te on Sb's site"}, "method": {"name": "HSE06 supercell at one k-point, with the atoms held where r²SCAN+rVV10 left them after a search in PBEsol, and corrected for its size", "program": "VASP 6.6.1, with our DFT code for the band gap and the permittivities, and pydefect 0.10.1 for the correction"}, "notes": ["Charges from +1 to −1 were calculated, in a supercell of 54 atoms whose images lie 10.0 Å apart. There, at one mean-value k-point, away from Γ, VASP relaxed nine defect structures with PBEsol, and then, with r²SCAN+rVV10, the best at each charge that the defect held. A relaxation stops, often at its first step in the second functional, once it is predicted to gain under 4 meV more in the first or 8 meV in the second, and that gain is counted. One that runs out of steps may have up to 50 meV left. The size correction (after Kumagai and Oba) uses a static permittivity of 16.5 to 17.0 by axis.", "Only the nearest neighbours are listed, so longer bonds may be left out.", "The remaining notes are on the crystal's structure and ground state.", "Without spin–orbit coupling, a narrow gap in r²SCAN+rVV10 of a compound of Sb, Te, Hg or Tl can be too wide as well as too narrow.", "With spin–orbit coupling a gap in r²SCAN+rVV10 is usually too narrow, so it needn't be nearer the real one than the gap without."], "caution": "Some of these results are doubtful; see the notes after them.", "values": {"host_band_gap_eV": 1.09, "stable_charges": [1, 0], "transition_levels": [{"charges": "+1/0", "above_valence_band_eV": 0.68, "below_conduction_band_eV": 0.41}]}, "structure": {"origin_choice": 2, "cell": {"a": 9.975, "c": 7.267}, "sites": [["Ba", "8g", 0.25, 0.0228, 0.5653], ["Ti", "2a", 0.75, 0.25, 0.75], ["Sb", "8g", 0.25, 0.5249, 0.0484]], "relaxed_in": "r²SCAN+rVV10", "starting_structure": "a calculated one from the Alexandria database"}, "ground_state": {"method": "r²SCAN+rVV10", "program": "our DFT code", "energy_above_hull_meV_per_atom": 17, "magnetic_order": "none"}, "notes_on_the_results": {"notes": ["VASP then ran HSE06 on four of the defect's structures and on the perfect cell, with the atoms held. Those are the states that were stable in r²SCAN or might become so, and the hybrid hasn't tested any other charge. The valence-band top is the perfect cell's highest level, moved by r²SCAN's step from its k-point to the true top, and the gap of 1.1 eV is HSE06's by our DFT code. These values leave out spin–orbit coupling, which narrows the ground state's gap by 0.15 eV.", "As the Fermi level rises through the gap, the defect's charge goes from +1 to 0. (+1/0) lies 0.68 eV above the valence-band top and 0.41 eV below the conduction-band bottom. No negative state was found to be stable in the gap.", "Counting from the valence-band top, the study from r²SCAN+rVV10's energies, in the same gap, has (+1/0) at 0.82 eV.", "At a charge of +1, it has 1 Ti at 2.74 Å and 5 Ba at 3.58 to 3.66 Å, where Sb had 1 Ti at 2.68 Å and 5 Ba at 3.54 to 3.62 Å. At a charge of 0, with one unpaired electron and 88% of the atoms' spin on one Ti, it has 1 Ti at 2.83 Å and 6 Ba at 3.54 to 3.78 Å, where Sb had 1 Ti at 2.68 Å and 6 Ba at 3.54 to 3.79 Å.", "At a charge of −1 the extra electrons spread widely from each of the search's usual starting structures that settled in PBEsol, whose conduction band lies too low. So three distorted starting structures were relaxed again at a k-point where that band lies 0.11 eV higher. None gave a settled structure with those electrons localised in the gap. A DX centre isn't ruled out.", "The remaining notes are on the crystal's structure and ground state.", "Another structure of this formula, one built by analogy with a form of Ba₄TiAs₄, in space group P-43n, lies 17 meV per atom below the crystal."], "on_the_method": {"known_error": "Twenty donors' levels were 0.13 eV from measured ones on average, but the eight deeper than 0.1 eV were 0.3 off and the worst 1.2."}}, "run_times": {"this_property": ["Our DFT code, r²SCAN single point, 2 runs (18 atoms): 16 s (16 k-points) and 27 s (54 k-points) on 4 vCPUs (AMD EPYC).", "Our DFT code, r²SCAN single point with band energies, 3 runs (18 atoms, 54 k-points): from 12 s (bands at 9 k-points) to 19 s (bands at 38 k-points) on 16 vCPUs (AMD EPYC), summing to 43 s.", "Our DFT code, HSE06 single point with band energies (18 atoms, 36 k-points, bands at 5 k-points): 5.9 min on 32 vCPUs (Intel Xeon).", "Our DFT code, r²SCAN single point with band energies (18 atoms, 36 k-points, bands at 4 k-points): 32 s on 4 vCPUs (Intel Xeon).", "Our DFT code, r²SCAN DFPT Γ-point phonons, permittivity and Born charges with their ground state (18 atoms, 54 k-points, further k-points of its own for the field's response): 1.8 min on 16 vCPUs (AMD EPYC).", "pydefect, finite-size charge corrections, 14 runs: 2 to 5 s each on 4 vCPUs, summing to 38 s.", "Its runs, timed or not, include those on the perfect crystal, and the semilocal search for the defect's structures."]}}